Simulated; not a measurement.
{"formula": "Ag5TeO4", "space_group": "C2/m", "property": "electric field gradients and quadrupole couplings", "method": {"name": "r²SCAN", "program": "dft", "known_error": "In our tests on 74 crystals, 83 quadrupole couplings of various elements lay typically 10% from the measured ones, and within 25% four times in five, though small ones can be far off."}, "notes": ["The gradients are for atoms at rest. Vzz is the tensor's principal value of largest size. A coupling is the size of eQVzz/h, for the isotope's tabulated quadrupole moment Q (Stone, IAEA, INDC(NDS)-0833, 2021). A site's number counts its element's sites in the structure's order.", "Spin–orbit coupling is left out, which can move the gradients at and beside Te. In our tests it moved some heavy elements' by next to nothing, and Bi's in Bi₂Se₃ by over half."], "caution": "Some of these results are doubtful; see the notes after them.", "structure": {"cell": {"a": 12.357, "b": 3.069, "c": 7.986, "beta": 103.69}, "sites": [["Ag", "2a", 0, 0, 0], ["Ag", "4i", 0.3127, 0, 0.7318], ["Ag", "4i", 0.3316, 0, 0.0944], ["Te", "2c", 0, 0, 0.5], ["O", "4i", 0.1488, 0, 0.4916], ["O", "4i", 0.4734, 0, 0.3315]], "relaxed_in": "r²SCAN", "starting_structure": "a calculated one from the Alexandria database"}, "values": {"sites": {"Ag1": {"Vzz_1e21_V_per_m2": 6.03, "asymmetry": 0.69}, "Ag2": {"Vzz_1e21_V_per_m2": -5.85, "asymmetry": 0.04}, "Ag3": {"Vzz_1e21_V_per_m2": -5.36, "asymmetry": 0.39}, "Te": {"Vzz_1e21_V_per_m2": -32.4, "asymmetry": 0.35}, "O1": {"Vzz_1e21_V_per_m2": 14.9, "asymmetry": 0.51, "Vzz_axis": "towards a neighbouring Te", "isotope": "17O", "quadrupole_coupling_size_MHz": 9.23, "highest_NQR_line_MHz": 2.65}, "O2": {"Vzz_1e21_V_per_m2": -11.9, "asymmetry": 0.58, "Vzz_axis": "at 86° to its shortest bond (to Te)", "isotope": "17O", "quadrupole_coupling_size_MHz": 7.37, "highest_NQR_line_MHz": 2.09}}}, "ground_state": {"method": "r²SCAN", "program": "dft", "energy_above_hull_meV_per_atom": 83, "magnetic_order": "none"}, "notes_on_the_results": {"notes": ["By Löwdin's projections, O1's p orbital along the axis of Vzz holds 1.42 electrons, and the two across it 1.82 each on average; O2's p orbital along the axis of Vzz holds 1.88 electrons, and the two across it 1.59 each on average. These counts move charge from anions to cations, so they compare only between sites with like neighbours, and to about 0.03 electron. In our tests such counts followed large changes of a gradient, but not always those of about 10%.", "At Ag1, Ag2, Ag3 and Te, a coarser mesh of k-points may change the gradient by up to a quarter, or by 0.04 × 10²¹ V/m² where it is small."]}, "run_times": {"this_property": ["r²SCAN single point with electric field gradients, 2 runs (10 atoms): 17 s (1,440 k-points) and 36 s (3,240 k-points) on 16 vCPUs (AMD EPYC).", "r²SCAN single point (10 atoms, 768 k-points): 25 s on 16 vCPUs (Intel Xeon).", "Together these used 21 vCPU-minutes."]}}